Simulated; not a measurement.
{"formula": "Na2Sb(SO4)F3", "space_group": "Cmce", "property": "relaxed structure and formation energy", "method": {"name": "r²SCAN", "program": "dft", "known_error": "On oxides and halides in our tests, it missed measured formation enthalpies by 0.07 eV per atom and volumes by 1% on average. Its competing phases and elements may have used any of our builds. Put on one zero, their energies agreed within 0.13 meV per atom in nine of ten, but about one magnetic run in fifty ended in another state."}, "notes": ["A learned potential took the relaxation's first steps, and DFT finished it. No distortion of lower symmetry was looked for, except any that an order of spins or orbitals brings, so the crystal may be unstable against one.", "The values with spin–orbit coupling rest on a further run, with no atom moved. All the others leave it out.", "The hull is built from a list of measured and predicted phases of these elements, in the same method. Most of those were relaxed by a learned potential and then loosely by DFT, which in a few left the potential's cell as it was.", "A label such as Na1 counts that element's sites, in the structure's order.", "Our list of phases has no other structure of this formula, so none was compared.", "The gap in r²SCAN is typically 20 to 30% too narrow, by our tests."], "values": {"formation_energy_eV_per_atom": -2.183, "energy_above_hull_meV_per_atom": 0, "cohesive_energy_eV_per_atom": 4.15, "band_gap_eV": 5.09, "gap_is_direct": false, "least_direct_gap_eV": 5.17, "density_g_per_cm3": 3.59, "volume_Å3_per_atom": 13.5, "magnetic_order": "none", "formation_energy_with_spin_orbit_eV_per_atom": -2.179, "band_gap_with_spin_orbit_eV": 5.04, "least_direct_gap_with_spin_orbit_eV": 5.11, "dimensions_of_bonding": 3, "is_polar": false, "nearest_neighbours_Å": {"S–O": 1.47, "Sb–F": 1.98, "Na–F": 2.36, "Na–O": 2.37}, "neighbours": {"Na1": "4 F (2 at 2.36 and 2 at 2.81 Å) and 4 O (2 at 2.41 and 2 at 2.46 Å) [distorted NaF₄O₄ cube]", "Na2": "4 O (2 at 2.37 and 2 at 2.42 Å) and 2 F at 2.40 Å [NaO₄F₂ octahedron, angles 83 to 103°; 2 more O at 3.16 Å]", "Sb": "3 F at 1.98 Å and 2 O at 2.47 Å", "S": "4 O (2 at 1.47 and 2 at 1.49 Å)", "O1": "1 S at 1.49 Å, 1 Na at 2.41 Å and 1 Sb at 2.47 Å", "O2": "1 S at 1.47 Å and 3 Na (1 at 2.37, 1 at 2.42 and 1 at 2.46 Å)", "F1": "1 Sb at 1.98 Å and 2 Na at 2.36 Å", "F2": "1 Sb at 1.98 Å and 2 Na at 2.40 and 2.81 Å"}, "shortest_distances_of_other_pairs_Å": {"Na–S": 2.99, "Na–Na": 3.53, "Na–Sb": 3.76, "Sb–Sb": 3.97}, "lowest_mixture_of_other_formulas": [{"formula": "Na2SO4", "space_group": "Fddd", "share_of_atoms": 0.477, "formation_energy_eV_per_atom": -1.969, "structure_is_from": "the Materials Project"}, {"formula": "NaSb3F10", "space_group": "P6_3", "share_of_atoms": 0.382, "formation_energy_eV_per_atom": -2.586, "structure_is_from": "the Materials Project"}, {"formula": "Na2S2O7", "space_group": "P-1", "share_of_atoms": 0.1, "formation_energy_eV_per_atom": -1.748, "structure_is_from": "the Materials Project"}, {"formula": "Sb2O2(SO4)", "space_group": "P2_12_12", "share_of_atoms": 0.041, "formation_energy_eV_per_atom": -1.432, "structure_is_by_analogy": true}], "energy_above_that_mixture_meV_per_atom": -23}, "measured": ["Measured at an unlisted temperature: a = 15.110 Å, b = 7.155 Å and c = 11.050 Å (Revue de Chimie Minerale 17, 88, 1980; COD 1529677). The relaxed volume is 0.6% smaller. In the measured cell, the relaxed fractional coordinates put every atom within 0.05 Å of its measured place.", "Measured: volume 13.58 Å³/atom (diffraction)."], "structure": {"cell": {"a": 15.024, "b": 7.131, "c": 11.086}, "sites": [["Na", "8d", 0.1175, 0, 0], ["Na", "8e", 0.25, 0.2194, 0.25], ["Sb", "8f", 0, 0.1102, 0.3358], ["S", "8d", 0.3166, 0, 0], ["O", "16g", 0.1249, 0.165, 0.4764], ["O", "16g", 0.2398, 0.0346, 0.6065], ["F", "8f", 0, 0.1212, 0.8825], ["F", "16g", 0.0925, 0.1904, 0.2192]], "relaxed_in": "r²SCAN", "before_relaxation": {"source": "a measured one from the Crystallography Open Database", "space_group": "Cmce", "cell": {"a": 15.11, "b": 7.155, "c": 11.05}, "sites": [["Na", "8d", 0.1177, 0, 0], ["Na", "8e", 0.25, 0.2196, 0.25], ["Sb", "8f", 0, 0.1107, 0.3363], ["S", "8d", 0.3166, 0, 0], ["O", "16g", 0.1263, 0.1619, 0.4764], ["O", "16g", 0.2391, 0.0337, 0.6068], ["F", "8f", 0, 0.1272, 0.8841], ["F", "16g", 0.0901, 0.1876, 0.2199]]}}, "notes_on_the_results": {"notes": ["Through its 4 O and 4 F, Na1 shares edges with 3 Na, 2 Sb and 1 S, and corners with 2 Na, 2 Sb and 2 S. Through its 4 O and 2 F, Na2 shares edges with 4 Na, and corners with 2 Na (Na–O–Na 110°), 2 Sb and 4 S. Through its 2 O and 3 F, Sb shares edges with 2 Na, and corners with 4 Na and 2 S. Through its 4 O, S shares an edge with 1 Na, and corners with 6 Na and 2 Sb.", "The formation energy is relative to bcc Na, rhombohedral Sb, orthorhombic S₈, O₂ molecules and F₂ molecules.", "The relaxed crystal is itself among the listed phases, one from the Materials Project, and the Materials Project or the COD lists a sample in its space group.", "No moments survive from a start with parallel spins.", "The band gap is indirect, from the zone-boundary point k = (1, 0, 0) to a point near k = (0, 0.34, 0). The least direct gap lies at a point near k = (0, 0.28, 0). Here k is in the reciprocal axes of the conventional cell."]}, "run_times": {"relaxation_and_ground_state": ["The learned potential PET-MAD, first guess at the structure, which DFT may not use (44 atoms): 13 s on 4 vCPUs (AMD EPYC).", "r²SCAN single point, 2 runs (44 atoms): 16 s (16 k-points, spin-polarised) and 17 s (72 k-points) on 16 vCPUs (AMD EPYC).", "r²SCAN single point (44 atoms, 18 k-points): 19 s on 4 vCPUs (AMD EPYC).", "r²SCAN relaxation (44 atoms, 16 k-points, 7 steps): 18 s on 16 vCPUs (AMD EPYC).", "r²SCAN single point with band energies, 2 runs (44 atoms, 16 k-points): 15 s (bands at 12 k-points) and 22 s (bands at 38 k-points) on 16 vCPUs (AMD EPYC).", "r²SCAN+SOC single point with band energies (44 atoms, 18 k-points, bands at 13 k-points): 23 s on 16 vCPUs (AMD EPYC).", "Together these used 32 vCPU-minutes."]}}